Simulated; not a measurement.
{"property": "hyperfine couplings of a paramagnetic defect, as ESR and ENDOR would see them", "host": "α-quartz SiO₂", "formula": "SiO2", "defect": "As on a site of Si next to Ga on a site of Si", "symbol": "As_Si–Ga_Si", "charge": -1, "spin_S": "1/2", "method": "Every coupling is calculated by DFT, and not measured, in the plane-wave PAW program VASP 6.6.1 (a patched build), with the tensors as in Szász, Hornos, Marsman and Gali (Phys. Rev. B 88, 075202). Each is under its method's name: the screened hybrid HSE06; DD-PBE0, an unscreened hybrid with a share of 1/ε∞ = 0.417 of exact exchange (with ε∞ from r²SCAN in our DFT code); the meta-GGA r²SCAN; or the GGA PBEsol. With less exact exchange a trapped carrier tends to spread further. The cell has 144 sites, on r²SCAN's lattice from our DFT code, with the Γ point alone, a cutoff of 405 eV and the PAW files As_GW, Ga_d_GW, O and Si_GW. The starting structure and the spin came from an earlier search over sites, shapes and spins, in r²SCAN and HSE06 in our DFT code. HSE06 relaxed it at that spin, aiming at forces under 0.05 eV/Å. Each method was then made self-consistent at that one structure and spin, from HSE06's orbitals. The contact term includes VASP's perturbative term for the core's polarisation at O, which VASP finds with a GGA's potential in every method. It leaves out the frozen core's polarisation at As, Ga and Si. The calculation is scalar-relativistic, with no spin–orbit coupling, and so has no g shift and no orbital term. It has no vibrations either. Nuclear spins, moments and abundances are from EasySpin's table, after Stone (IAEA INDC(NDS)-0658 and 0650).", "lab_check": "For nuclei other than transition-metal guests' own, the method passed its check against 73 measured couplings of 45 centres: HSE06's median error in a coupling's size was 7%, with 65 within 30%. DD-PBE0's was 7%, r²SCAN's 10% and PBEsol's 19%. HSE06's median error in 16 measured quadrupole couplings' sizes was 8%, and 58 of 71 centres had the point group of their source's model. Signs weren't checked, and many of the measured values were read from abstracts or from others' tables. Another 8 measured centres have no finished calculation.", "known_error": "In tests in HSE06 on a few centres, the largest coupling of the atom with the most spin changed by up to 7% in a cell twice as large (5 centres, in SiC, AlN, Si₃N₄ and HfO₂), by up to 3% with a higher cutoff and finer grids (9 centres), and by under 1% when relaxed further (10). In the first two of those tests, weaker couplings changed by up to 11% and 6%. All of those were at the Γ point. For five more centres in smaller cells of InGaZnO₄, In₂O₃ and ZnO, three of them at a mean-value point, the higher cutoff and finer grids changed none by over 4%. In narrower gaps the spin reaches further, and the errors are larger: for Se⁺ in Si, in PBEsol, 512 sites on a mesh changed the nearest Si's coupling by about 20%, and a weaker one by over a factor of two. Each PAW file was tested on a few small radicals or free ions, against all-electron X2C in PySCF in the same functional, with the coupling's operator by our own code. Each isotope below has VASP's error in a for the worst test with s-like spin, and for the worst with pure p or d spin, whose a comes from polarisation alone, where there was such a test. Those errors are percentages of the all-electron HSE06 value, and a positive one lies on the side away from zero. With p or d spin, much of r²SCAN's and PBEsol's difference from HSE06 in a is this error in the core's treatment, so b and the atoms' spins compare the functionals more fairly. The field gradients weren't tested in that way. Quadrupole couplings of B, Zn, Ga, Ge and In may be somewhat off. Searching 61 defects again, with three times the random moves, found a lower state at 7 of their 183 stable charges (4%).", "definitions": "Couplings are for H = S·A·I, with the state's whole spin S, and include the sign of the isotope's magnetic moment. The isotropic part a is the contact term. The axial part b is half of the dipolar principal value of largest size, so an axial tensor has a + 2b along its axis and a − b across it. At g = 2, 28.0 MHz splits a line by 1 mT. Vzz is the electric field gradient's principal value of largest size, and η is |Vxx − Vyy|/|Vzz|. In the methods other than HSE06, b and Vzz are from the principal values whose axes lie nearest to HSE06's. An atom's spin is the net spin, in electrons, of all the space that is nearer to it than to any other atom, so a vacancy's is shared among its neighbours. The parts by angular momentum are those within its PAW sphere, which misses much of a diffuse orbital and can take in some of a neighbour's. Places are in Å from the defect's middle. They and the axes are in the Cartesian frame of the primitive cell below. A small v is a vacancy.", "notes": ["In the search this charge was never the lowest, at any Fermi level in the gap, so it would be seen only out of equilibrium, as after light or irradiation."], "structure_in_HSE06": {"in_words": "One Ga lies on a 4-fold site of Si, with 4 O at 1.80 to 1.82 Å. One As lies 0.33 Å from a 4-fold site of Si, with 4 O at 1.69 to 1.88 Å. Those two atoms are 3.25 Å apart.", "atoms_as_element_x_y_z_spin": ["Ga 0.80 -1.10 0.90 0.01", "As -0.80 1.10 -0.90 0.38", "O 0.24 0.54 0.31 0.03", "O -1.70 -0.32 -1.40 0.04", "O 2.47 -0.87 1.53 0.00", "O 0.75 -2.32 -0.42 0.00", "O -0.21 -1.71 2.25 0.00", "O -2.12 1.80 0.18 0.23", "O 0.41 1.23 -2.33 0.25"]}, "spin_on_all_atoms_by_element": {"HSE06": {"As": 0.38, "Ga": 0.01, "O": 0.61, "Si": 0.01}, "DD-PBE0": {"As": 0.39, "Ga": 0.01, "O": 0.6, "Si": 0.0}, "r²SCAN": {"As": 0.37, "Ga": 0.01, "O": 0.61, "Si": 0.01}, "PBEsol": {"As": 0.36, "Ga": 0.01, "O": 0.62, "Si": 0.01}}, "isotopes": {"⁷⁵As": {"I": "3/2", "γ/2π_MHz/T": 7.315, "Q_barn": 0.314, "natural_abundance_percent": 100.0, "tests_on_radicals": {"with s-like spin": {"all_electron_a_in_HSE06_MHz": 1127, "VASP's_error_percent": {"HSE06": 2, "r²SCAN": -3, "PBEsol": 3}}, "with pure p spin": {"all_electron_a_in_HSE06_MHz": -25.0, "VASP's_error_percent": {"HSE06": 43, "r²SCAN": 218, "PBEsol": -30}}, "VASP's_error_in_b_in_HSE06_percent": 1}}, "⁶⁹Ga": {"I": "3/2", "γ/2π_MHz/T": 10.248, "Q_barn": 0.171, "natural_abundance_percent": 60.108, "tests_on_radicals": {"with s-like spin": {"all_electron_a_in_HSE06_MHz": 1783, "VASP's_error_percent": {"HSE06": -1, "r²SCAN": -3, "PBEsol": 0}}, "with pure p spin": {"all_electron_a_in_HSE06_MHz": -310, "VASP's_error_percent": {"HSE06": 22, "r²SCAN": 31, "PBEsol": 5}}, "VASP's_error_in_b_in_HSE06_percent": -2}}, "¹⁷O": {"I": "5/2", "γ/2π_MHz/T": -5.774, "Q_barn": -0.0256, "natural_abundance_percent": 0.038, "tests_on_radicals": {"with s-like spin": {"all_electron_a_in_HSE06_MHz": -275, "VASP's_error_percent": {"HSE06": 3, "r²SCAN": 15, "PBEsol": 6}}, "with pure p spin": {"all_electron_a_in_HSE06_MHz": -58.8, "VASP's_error_percent": {"HSE06": 5, "r²SCAN": 69, "PBEsol": 19}}, "VASP's_error_in_b_in_HSE06_percent": 2}}, "²⁹Si": {"I": "1/2", "γ/2π_MHz/T": -8.465, "natural_abundance_percent": 4.6832, "tests_on_radicals": {"with s-like spin": {"all_electron_a_in_HSE06_MHz": -416, "VASP's_error_percent": {"HSE06": 1, "r²SCAN": -5, "PBEsol": 2}}, "with pure p spin": {"all_electron_a_in_HSE06_MHz": -145, "VASP's_error_percent": {"HSE06": 3, "r²SCAN": -15, "PBEsol": 8}}, "VASP's_error_in_b_in_HSE06_percent": -1}}}, "about_the_shells": "No symmetry was imposed on the runs. The approximate point group has those of the crystal's operations that keep the nearby atoms within 0.07 Å (0.2 Å in a flexible network, if its bonds match), and the main spins and their couplings within 15%, in HSE06 or on a mesh if one was run. Spins and tensors are averaged over it, since the supercell and its k-point often have less symmetry than the defect. Where they split like nuclei by more than that, the group found is too low. A shell is the nuclei of one element that lie about as far from the defect's middle and whose principal values match within about 5% of the largest, by symmetry or by chance. Its values are their mean, and its place, neighbours and axis are those of one of them. Only the defect's own atoms, those with the most spin and the most strongly coupled are given, and none that lies nearly as close to the defect's image in the next cell. The values are for one frozen structure, whose spin can be gathered on fewer atoms than ESR finds. A real centre that hops or tunnels between like distortions shows their average, and one on another of the host's sites may differ.", "approximate_point_group": "C1", "shells": [{"nucleus": "⁷⁵As", "count": 1, "role": "the defect's own and the one with the most spin in HSE06", "place_Å": "-0.80 1.10 -0.90", "neighbours": "4 O at 1.69 to 1.88 Å", "spin_on_each_atom": {"HSE06": 0.381, "DD-PBE0": 0.39, "r²SCAN": 0.374, "PBEsol": 0.356}, "spin_in_its_sphere_in_HSE06": {"s": 0.164, "p": 0.09, "d": 0.013}, "isotropic_a_MHz": {"HSE06": 4040, "DD-PBE0": 4134, "r²SCAN": 3936, "PBEsol": 3839}, "axial_b_MHz": {"HSE06": 90.1, "DD-PBE0": 101, "r²SCAN": 85.9, "PBEsol": 70.8}, "principal_values_in_HSE06_MHz": [4220, 3973, 3926], "axis_of_b_in_HSE06": "-0.15 0.90 -0.40", "quadrupole_coupling_eQVzz/h_MHz": {"HSE06": -131, "DD-PBE0": -142, "r²SCAN": -127, "PBEsol": -113}, "η_in_HSE06": 0.1}, {"nucleus": "⁶⁹Ga", "count": 1, "role": "the defect's own", "place_Å": "0.80 -1.10 0.90", "from_the_nearest_atom_with_the_most_spin_Å": 3.25, "neighbours": "4 O at 1.80 to 1.82 Å", "spin_on_each_atom": {"HSE06": 0.006, "DD-PBE0": 0.006, "r²SCAN": 0.007, "PBEsol": 0.008}, "spin_in_its_sphere_in_HSE06": {"s": 0.003, "p": 0.005, "d": 0.001}, "isotropic_a_MHz": {"HSE06": 62.3, "DD-PBE0": 52.9, "r²SCAN": 72.1, "PBEsol": 83.6}, "axial_b_MHz": {"HSE06": 3.38, "DD-PBE0": 3.12, "r²SCAN": 3.49, "PBEsol": 3.88}, "principal_values_in_HSE06_MHz": [69.0, 59.0, 58.8], "axis_of_b_in_HSE06": "-0.31 0.91 -0.27", "quadrupole_coupling_eQVzz/h_MHz": {"HSE06": 6.96, "DD-PBE0": 6.95, "r²SCAN": 7.05, "PBEsol": 7.05}, "η_in_HSE06": 0.4}, {"nucleus": "¹⁷O", "count": 1, "place_Å": "-2.12 1.80 0.18", "from_the_nearest_atom_with_the_most_spin_Å": 1.84, "neighbours": "1 Si at 1.62 Å and 1 As at 1.84 Å", "spin_on_each_atom": {"HSE06": 0.233, "DD-PBE0": 0.235, "r²SCAN": 0.236, "PBEsol": 0.23}, "spin_in_its_sphere_in_HSE06": {"s": 0.015, "p": 0.195}, "isotropic_a_MHz": {"HSE06": -119, "DD-PBE0": -128, "r²SCAN": -131, "PBEsol": -108}, "core's_part_of_a_in_HSE06_MHz": 32.5, "axial_b_MHz": {"HSE06": -40.3, "DD-PBE0": -41.2, "r²SCAN": -40.9, "PBEsol": -38.0}, "principal_values_in_HSE06_MHz": [-200, -79.1, -78.8], "axis_of_b_in_HSE06": "-0.69 -0.04 0.72", "quadrupole_coupling_eQVzz/h_MHz": {"HSE06": -5.72, "DD-PBE0": -5.89, "r²SCAN": -5.52, "PBEsol": -5.34}, "η_in_HSE06": 0.81}, {"nucleus": "¹⁷O", "count": 1, "place_Å": "0.41 1.23 -2.33", "from_the_nearest_atom_with_the_most_spin_Å": 1.88, "neighbours": "1 Si at 1.62 Å and 1 As at 1.88 Å", "spin_on_each_atom": {"HSE06": 0.25, "DD-PBE0": 0.255, "r²SCAN": 0.25, "PBEsol": 0.241}, "spin_in_its_sphere_in_HSE06": {"s": 0.012, "p": 0.212}, "isotropic_a_MHz": {"HSE06": -97.3, "DD-PBE0": -107, "r²SCAN": -109, "PBEsol": -85.8}, "core's_part_of_a_in_HSE06_MHz": 35.9, "axial_b_MHz": {"HSE06": -43.8, "DD-PBE0": -45.2, "r²SCAN": -43.9, "PBEsol": -40.4}, "principal_values_in_HSE06_MHz": [-185, -53.6, -53.3], "axis_of_b_in_HSE06": "0.73 -0.28 -0.63", "quadrupole_coupling_eQVzz/h_MHz": {"HSE06": 5.24, "DD-PBE0": 5.36, "r²SCAN": 5.04, "PBEsol": 4.9}, "η_in_HSE06": 0.99}, {"nucleus": "¹⁷O", "count": 1, "place_Å": "-1.70 -0.32 -1.40", "from_the_nearest_atom_with_the_most_spin_Å": 1.75, "neighbours": "1 Si at 1.62 Å and 1 As at 1.75 Å", "spin_on_each_atom": {"HSE06": 0.039, "DD-PBE0": 0.036, "r²SCAN": 0.038, "PBEsol": 0.044}, "spin_in_its_sphere_in_HSE06": {"s": 0.004, "p": 0.029}, "isotropic_a_MHz": {"HSE06": -39.1, "DD-PBE0": -37.1, "r²SCAN": -41.8, "PBEsol": -43.3}, "core's_part_of_a_in_HSE06_MHz": 4.52, "axial_b_MHz": {"HSE06": -7.07, "DD-PBE0": -6.83, "r²SCAN": -7.12, "PBEsol": -7.38}, "principal_values_in_HSE06_MHz": [-53.2, -32.2, -31.8], "axis_of_b_in_HSE06": "0.24 0.96 -0.13", "quadrupole_coupling_eQVzz/h_MHz": {"HSE06": -7.71, "DD-PBE0": -7.89, "r²SCAN": -7.5, "PBEsol": -7.27}, "η_in_HSE06": 0.26}, {"nucleus": "¹⁷O", "count": 1, "place_Å": "0.24 0.54 0.31", "from_the_nearest_atom_with_the_most_spin_Å": 1.69, "neighbours": "1 As at 1.69 Å and 1 Ga at 1.82 Å", "spin_on_each_atom": {"HSE06": 0.033, "DD-PBE0": 0.03, "r²SCAN": 0.032, "PBEsol": 0.039}, "spin_in_its_sphere_in_HSE06": {"s": 0.004, "p": 0.024}, "isotropic_a_MHz": {"HSE06": -37.3, "DD-PBE0": -34.6, "r²SCAN": -40.7, "PBEsol": -43.9}, "core's_part_of_a_in_HSE06_MHz": 3.48, "axial_b_MHz": {"HSE06": -6.6, "DD-PBE0": -6.39, "r²SCAN": -6.63, "PBEsol": -6.84}, "principal_values_in_HSE06_MHz": [-50.5, -30.9, -30.6], "axis_of_b_in_HSE06": "0.41 -0.61 0.68", "quadrupole_coupling_eQVzz/h_MHz": {"HSE06": -8.44, "DD-PBE0": -8.61, "r²SCAN": -8.2, "PBEsol": -8.03}, "η_in_HSE06": 0.49}, {"nucleus": "²⁹Si", "count": 1, "place_Å": "0.81 2.74 -2.76", "from_the_nearest_atom_with_the_most_spin_Å": 2.96, "neighbours": "4 O at 1.60 to 1.63 Å", "spin_on_each_atom": {"HSE06": 0.0, "DD-PBE0": -0.001, "r²SCAN": 0.0, "PBEsol": 0.003}, "spin_in_its_sphere_in_HSE06": {"s": -0.001, "p": -0.002, "d": 0.001}, "isotropic_a_MHz": {"HSE06": 12.8, "DD-PBE0": 14.7, "r²SCAN": 12.9, "PBEsol": 10.6}, "axial_b_MHz": {"HSE06": -0.56, "DD-PBE0": -0.54, "r²SCAN": -0.56, "PBEsol": -0.6}, "principal_values_in_HSE06_MHz": [13.9, 12.8, 11.6]}, {"nucleus": "¹⁷O", "count": 1, "place_Å": "-2.68 2.83 2.45", "from_the_nearest_atom_with_the_most_spin_Å": 4.21, "neighbours": "2 Si at 1.60 to 1.61 Å", "spin_on_each_atom": {"HSE06": 0.011, "DD-PBE0": 0.009, "r²SCAN": 0.013, "PBEsol": 0.014}, "spin_in_its_sphere_in_HSE06": {"s": 0.001, "p": 0.008}, "isotropic_a_MHz": {"HSE06": -6.3, "DD-PBE0": -5.95, "r²SCAN": -7.59, "PBEsol": -7.28}, "core's_part_of_a_in_HSE06_MHz": 1.39, "axial_b_MHz": {"HSE06": -1.95, "DD-PBE0": -1.76, "r²SCAN": -2.24, "PBEsol": -2.35}, "principal_values_in_HSE06_MHz": [-10.2, -4.42, -4.28], "axis_of_b_in_HSE06": "0.00 0.53 0.85", "quadrupole_coupling_eQVzz/h_MHz": {"HSE06": -4.88, "DD-PBE0": -4.97, "r²SCAN": -4.65, "PBEsol": -4.6}, "η_in_HSE06": 0.4}], "agreement_between_methods": {"about": "Each is against HSE06. The overlap is 1 − Σ|s − s′|/Σ(|s| + |s′|) over all atoms, and is 1 where their spins are the same. The counts and the mean are over the shells above that have a principal value of 5 MHz or more in HSE06, and the mean is of the changes' sizes, in the principal value whose axis lies nearest to that of HSE06's largest.", "DD-PBE0": {"overlap_of_the_atoms'_spins": 0.98, "shells_with_the_same_sign_of_a": "8 of 8", "same_strongest_shell": true, "mean_change_in_the_largest_principal_value_percent": 7}, "r²SCAN": {"overlap_of_the_atoms'_spins": 0.99, "shells_with_the_same_sign_of_a": "8 of 8", "same_strongest_shell": true, "mean_change_in_the_largest_principal_value_percent": 8}, "PBEsol": {"overlap_of_the_atoms'_spins": 0.96, "shells_with_the_same_sign_of_a": "8 of 8", "same_strongest_shell": true, "mean_change_in_the_largest_principal_value_percent": 14}}, "host_crystal": {"space_group": "P3_221", "primitive_cell_Å": ["4.9192 0.0000 0.0000", "-2.4596 4.2602 0.0000", "0.0000 0.0000 5.4160"], "supercell_matrix": [[-2, 1, 0], [-2, -3, 0], [2, 1, 2]], "nearest_image_Å": 13}, "run_times": ["a rough start in PBEsol or PBEsol+U, an HSE06 relaxation, and the couplings in HSE06 and then in the three other methods, in VASP (144 atoms): 5,735 s on 16 vCPUs (Intel Xeon)."]}